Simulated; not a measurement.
{"material": "amorphous SiO₂/largely crystalline HfO₂ with an oxide layer of 50% Nb and 50% Y", "family": "dipole layers between amorphous silica and largely crystalline hafnia", "design": {"dopant": "Nb", "codopant": "Y", "share": 50}, "added_cations_1e14_per_cm2": {"Nb": 3.63, "Y": 3.63}, "method": "Learned potentials made this structure. NEP89 quenched the two films, and PET-MAD relaxed them, and then, with every mass set to 25 u, melted the middle of the stack at 5000 K, held it at 3200 K for 4.5 ps, cooled it to 1400 K in 9 ps and then to 100 K, and relaxed it. r²SCAN at 500 eV (PAW, Γ point, dipole correction) then relaxed it for up to 12 steps, towards 0.12 eV/Å. Atoms tagged 0 stayed where the potentials put them, and those tagged 2 moved as one body. The undoped stacks' and crystalline oxides' values were calculated beforehand in the DFT code, with the same PAW files. A threshold shift is the vacuum step of a blank, which is the same stack with a layer of HfO₂, less this stack's.", "check_against_measurements": "This method missed its check: for six elements, differences between mean shifts were 0.32 V off, where 0.25 was allowed and predicting no change gives 0.44. That supports a large change's direction, and not its size. The other quantities are unchecked. No measured shift was compared for Nb. Measured with Y alone, in other stacks: −0.14 V for 0.1 nm of its oxide, and −0.22 V for 0.7 nm (Zheng et al., IEEE Transactions on Electron Devices, 2022).", "limits": "There is no silicon channel, gate metal or fixed charge, and the layer was put at the interface by hand. The potentials have no explicit long-range electrostatics. PET-MAD's energies favour large dipoles more than r²SCAN's do, so it probably exaggerates differences between layers. The slab's free faces can set its gap. The melt's height is fixed by an assumed volume for each oxide, which the added thickness mostly repeats.", "note": "This is one small glass. Its step scatters from glass to glass by 0.6 to 1.2 V, depending on the layer, so only the mean of many is a prediction. A state's shares are as the DFT code divides it among the atoms, and another division would give other shares.", "zero_of_the_shifts": "The blank only adds HfO₂ to HfO₂, which should shift nothing, yet its vacuum step lies 0.26 ± 0.05 V from that of the stack with no layer, for an unknown cause. So the zero of these shifts is unsure by about that much, and those from the blank were mostly more negative than the measured ones. This layer's mean shift is negative from the blank and positive from the stack with no layer, so the calculation doesn't show which way it moves a threshold.", "threshold_shift_of_all_cells_V": {"mean": -0.158, "standard_error": 0.061, "cells": 126, "mean_from_the_stack_with_no_layer": 0.104}, "r2SCAN": {"vacuum_step_hafnia_less_silica_eV": -1.778, "slab_gap_eV": 3.646, "highest_filled_state_shares": {"Si": 0.0, "O": 0.94, "Hf": 0.05, "Y": 0.0, "Nb": 0.0}, "lowest_empty_state_shares": {"Si": 0.01, "O": 0.31, "Hf": 0.02, "Y": 0.01, "Nb": 0.65}, "threshold_shift_V": 0.305, "largest_force_left_eV_per_angstrom": 0.084, "dopants": {"Nb": {"effective_coordination_number": 4.22, "oxygen_bond_angstrom": 1.887, "share_of_its_oxygens_on_Si": 0.24, "share_of_its_oxygens_on_Hf": 0.41}, "Y": {"effective_coordination_number": 4.88, "oxygen_bond_angstrom": 2.246, "share_of_its_oxygens_on_Si": 0.39, "share_of_its_oxygens_on_Hf": 0.39}}, "Si_O_Si_bridges": 43, "oxygens_on_one_Si": 10, "O_O_bonds": 0}, "structure_from_the_learned_potentials": {"cell_angstrom": [10.5, 10.5, 30.0], "elements": "Si Si O O O O O Si O O Si O O O Si O O O Si O O Si Si O O O O Si O O O O Si O Si O Si O Si O O O O O Si O Si Si Si O O Si Si O O O O O O Si O O O O O Si O Si Si O Si O O O O Hf O Hf Hf Hf O O O O O O Hf Hf Hf O O O Hf Hf Hf O O O O O Hf O O O O Hf Hf O O Hf O Hf O O O Hf Hf O O O Hf Hf O O Hf O Hf Hf O Hf O Hf O O O O O O O O O O O O O Y Y O O O O O O Nb Nb O O O Y Nb O O Nb Y O O O O", "tags": "000111010100000011001001000110110001111011011111100000000101101100010110222122122112112112122112112122221111222212121212121111222122111111112222111111111111111111111111", "positions_angstrom": [[7.484, 8.54, 6.426], [7.099, 0.85, 6.415], [1.597, 6.34, 6.084], [6.046, 0.145, 12.428], [3.682, 6.684, 11.776], [8.62, 0.071, 11.708], [4.735, 9.194, 9.092], [1.698, 9.27, 11.717], [6.748, 2.186, 5.548], [0.97, 0.262, 11.423], [2.865, 2.581, 6.551], [6.34, 3.605, 7.659], [8.898, 7.745, 6.473], [1.711, 3.65, 6.114], [1.023, 4.974, 6.725], [5.766, 0.5, 7.314], [2.761, 4.264, 12.281], [7.354, 2.686, 17.158], [5.43, 6.338, 6.19], [4.28, 2.982, 5.911], [7.152, 2.261, 11.121], [6.027, 9.98, 8.565], [9.657, 0.68, 8.245], [9.906, 2.843, 11.607], [5.428, 6.012, 7.805], [2.886, 7.628, 8.041], [1.308, 4.886, 8.327], [2.863, 5.46, 11.136], [1.422, 6.086, 10.664], [9.919, 5.189, 6.533], [6.735, 0.141, 9.834], [7.786, 4.485, 12.268], [6.574, 5.019, 8.441], [10.076, 2.051, 9.039], [5.82, 3.424, 6.118], [1.521, 3.112, 10.211], [7.107, 0.628, 11.335], [8.702, 2.398, 13.722], [9.124, 3.627, 12.753], [6.456, 7.503, 5.76], [3.836, 2.282, 10.749], [9.856, 4.66, 9.855], [7.07, 8.876, 7.974], [3.609, 1.968, 13.424], [6.613, 3.76, 11.356], [6.49, 4.666, 10.012], [10.2, 7.247, 16.958], [3.841, 3.002, 12.249], [9.998, 10.038, 11.042], [3.097, 2.569, 8.15], [2.08, 8.963, 5.954], [1.762, 10.338, 6.785], [2.645, 7.499, 6.436], [8.332, 1.097, 7.434], [2.472, 10.2, 8.229], [7.482, 9.965, 5.614], [10.321, 6.966, 8.484], [2.511, 8.784, 10.408], [4.007, 6.961, 5.746], [0.474, 5.766, 9.405], [5.611, 6.368, 13.672], [2.395, 1.121, 6.03], [9.68, 10.055, 9.428], [3.536, 4.697, 9.851], [0.201, 0.15, 7.114], [9.241, 6.435, 7.363], [7.943, 5.784, 8.054], [10.44, 3.148, 10.131], [3.154, 8.936, 8.962], [0.136, 8.605, 11.646], [3.014, 3.146, 9.64], [5.884, 4.93, 5.462], [5.531, 4.253, 22.522], [5.534, 7.754, 22.515], [8.059, 0.76, 22.716], [0.065, 7.739, 20.411], [8.056, 7.758, 22.713], [4.275, 0.754, 24.099], [5.437, 0.554, 20.495], [9.524, 4.256, 24.111], [2.805, 7.75, 22.706], [6.615, 9.472, 20.848], [3.831, 0.887, 19.296], [0.284, 0.766, 22.518], [3.67, 10.114, 17.166], [1.326, 0.744, 18.844], [4.276, 4.252, 24.104], [5.282, 4.405, 20.509], [2.729, 9.607, 19.194], [5.565, 2.506, 24.479], [6.672, 6.053, 20.922], [0.28, 4.254, 22.528], [9.525, 7.757, 24.1], [7.945, 5.957, 19.262], [0.105, 4.292, 20.373], [3.125, 2.5, 24.534], [3.996, 2.701, 17.38], [9.384, 2.392, 20.537], [0.316, 9.508, 24.462], [9.054, 4.243, 18.921], [1.693, 9.504, 22.995], [0.283, 7.752, 22.517], [2.809, 0.757, 22.708], [3.126, 9.502, 24.52], [4.092, 5.885, 17.257], [10.424, 0.612, 20.345], [2.618, 6.213, 18.668], [6.517, 7.38, 18.753], [8.375, 6.012, 24.532], [9.528, 0.758, 24.102], [5.536, 0.764, 22.52], [1.689, 2.504, 23.008], [9.457, 7.052, 18.402], [5.564, 9.505, 24.466], [2.724, 6.079, 14.461], [6.941, 6.006, 23.004], [2.511, 2.485, 19.097], [8.056, 4.257, 22.725], [4.117, 6.012, 20.178], [3.126, 6.007, 24.53], [5.34, 7.775, 20.352], [6.943, 9.508, 23.003], [3.901, 3.129, 20.301], [4.033, 8.028, 18.605], [7.869, 2.534, 19.159], [6.476, 4.391, 18.86], [4.274, 7.751, 24.094], [1.688, 6.001, 23.007], [8.378, 9.507, 24.531], [5.329, 7.69, 16.946], [0.315, 6.008, 24.478], [6.941, 2.508, 23.01], [8.666, 0.671, 15.782], [6.577, 6.3, 16.291], [4.114, 9.412, 20.684], [10.025, 8.891, 16.812], [9.467, 9.363, 20.265], [6.582, 2.468, 20.804], [1.513, 7.924, 18.969], [1.372, 2.567, 20.809], [8.377, 2.506, 24.538], [5.564, 6.005, 24.471], [0.317, 2.504, 24.481], [2.805, 4.253, 22.722], [7.202, 4.021, 15.09], [0.792, 5.142, 15.158], [4.481, 0.068, 13.825], [6.925, 9.216, 16.932], [1.443, 9.578, 20.887], [6.289, 0.912, 18.65], [4.583, 8.401, 15.066], [5.298, 3.758, 12.273], [1.618, 4.315, 18.762], [8.553, 10.032, 17.195], [3.951, 7.132, 13.654], [1.4, 5.962, 20.756], [9.844, 4.829, 13.561], [1.15, 6.474, 16.954], [7.68, 5.922, 14.374], [4.875, 0.995, 17.267], [8.959, 0.799, 18.576], [9.346, 6.049, 20.721], [8.507, 2.648, 15.598], [5.667, 4.309, 16.726], [5.491, 1.032, 15.565], [9.532, 6.559, 15.634], [10.087, 3.424, 16.034], [2.75, 9.082, 12.971]]}, "structure_after_r2SCAN": {"cell_angstrom": [10.5, 10.5, 30.0], "elements": "Si Si O O O O O Si O O Si O O O Si O O O Si O O Si Si O O O O Si O O O O Si O Si O Si O Si O O O O O Si O Si Si Si O O Si Si O O O O O O Si O O O O O Si O Si Si O Si O O O O Hf O Hf Hf Hf O O O O O O Hf Hf Hf O O O Hf Hf Hf O O O O O Hf O O O O Hf Hf O O Hf O Hf O O O Hf Hf O O O Hf Hf O O Hf O Hf Hf O Hf O Hf O O O O O O O O O O O O O Y Y O O O O O O Nb Nb O O O Y Nb O O Nb Y O O O O", "tags": "000111010100000011001001000110110001111011011111100000000101101100010110222122122112112112122112112122221111222212121212121111222122111111112222111111111111111111111111", "positions_angstrom": [[7.484, 8.54, 6.426], [7.099, 0.85, 6.415], [1.597, 6.34, 6.084], [6.038, 0.22, 12.451], [3.646, 6.75, 11.741], [8.597, 0.119, 11.71], [4.735, 9.194, 9.092], [1.658, 9.317, 11.683], [6.748, 2.186, 5.548], [0.939, 0.303, 11.387], [2.865, 2.581, 6.551], [6.34, 3.605, 7.659], [8.898, 7.745, 6.473], [1.711, 3.65, 6.114], [1.023, 4.974, 6.725], [5.766, 0.5, 7.314], [2.765, 4.325, 12.261], [7.218, 2.993, 17.14], [5.43, 6.338, 6.19], [4.28, 2.982, 5.911], [7.142, 2.306, 11.106], [6.027, 9.98, 8.565], [9.657, 0.68, 8.245], [9.894, 2.921, 11.635], [5.428, 6.012, 7.805], [2.886, 7.628, 8.041], [1.308, 4.886, 8.327], [2.847, 5.507, 11.115], [1.387, 6.102, 10.664], [9.919, 5.189, 6.533], [6.715, 0.15, 9.844], [7.752, 4.578, 12.22], [6.574, 5.019, 8.441], [10.076, 2.051, 9.039], [5.82, 3.424, 6.118], [1.513, 3.12, 10.215], [7.083, 0.68, 11.331], [8.65, 2.598, 13.756], [9.102, 3.774, 12.738], [6.456, 7.503, 5.76], [3.851, 2.348, 10.728], [9.841, 4.656, 9.828], [7.07, 8.876, 7.974], [3.519, 2.008, 13.373], [6.589, 3.799, 11.356], [6.44, 4.686, 10.008], [10.032, 7.54, 16.909], [3.824, 3.054, 12.229], [9.965, 10.079, 11.036], [3.097, 2.569, 8.15], [2.08, 8.963, 5.954], [1.762, 10.338, 6.785], [2.645, 7.499, 6.436], [8.332, 1.097, 7.434], [2.472, 10.2, 8.229], [7.482, 9.965, 5.614], [10.321, 6.966, 8.484], [2.475, 8.803, 10.395], [4.007, 6.961, 5.746], [0.46, 5.76, 9.397], [5.501, 6.57, 13.672], [2.395, 1.121, 6.03], [9.65, 10.056, 9.427], [3.508, 4.745, 9.824], [0.201, 0.15, 7.114], [9.241, 6.435, 7.363], [7.943, 5.784, 8.054], [10.43, 3.153, 10.14], [3.154, 8.936, 8.962], [0.099, 8.652, 11.653], [2.999, 3.186, 9.624], [5.884, 4.93, 5.462], [5.319, 4.578, 22.496], [5.321, 8.078, 22.49], [7.846, 1.084, 22.691], [-0.115, 8.047, 20.383], [7.843, 8.083, 22.688], [4.062, 1.078, 24.074], [5.232, 0.884, 20.469], [9.312, 4.58, 24.086], [2.592, 8.075, 22.681], [6.406, 9.8, 20.821], [3.641, 1.186, 19.251], [0.072, 1.091, 22.492], [3.486, 10.43, 17.108], [1.146, 1.072, 18.813], [4.064, 4.576, 24.079], [5.101, 4.71, 20.477], [2.55, 9.914, 19.14], [5.352, 2.83, 24.454], [6.479, 6.363, 20.896], [0.068, 4.578, 22.503], [9.312, 8.081, 24.074], [7.764, 6.26, 19.229], [-0.072, 4.609, 20.345], [2.913, 2.824, 24.508], [3.846, 3.016, 17.362], [9.211, 2.709, 20.524], [0.104, 9.833, 24.437], [8.886, 4.55, 18.907], [1.48, 9.829, 22.969], [0.07, 8.077, 22.492], [2.596, 1.081, 22.683], [2.913, 9.826, 24.495], [3.965, 6.168, 17.234], [10.245, 0.923, 20.306], [2.464, 6.53, 18.613], [6.343, 7.681, 18.733], [8.162, 6.336, 24.507], [9.316, 1.082, 24.077], [5.323, 1.088, 22.494], [1.476, 2.828, 22.982], [9.282, 7.323, 18.343], [5.352, 9.829, 24.441], [2.615, 6.253, 14.422], [6.728, 6.331, 22.979], [2.344, 2.798, 19.08], [7.844, 4.581, 22.7], [3.932, 6.308, 20.135], [2.914, 6.331, 24.505], [5.152, 8.089, 20.316], [6.731, 9.833, 22.978], [3.747, 3.392, 20.301], [3.861, 8.336, 18.555], [7.698, 2.842, 19.147], [6.301, 4.691, 18.832], [4.061, 8.076, 24.069], [1.476, 6.325, 22.982], [8.165, 9.832, 24.506], [5.195, 7.943, 16.913], [0.102, 6.333, 24.453], [6.728, 2.832, 22.984], [8.501, 0.954, 15.827], [6.476, 6.575, 16.266], [3.915, 9.717, 20.64], [9.854, 9.178, 16.773], [9.286, 9.663, 20.192], [6.409, 2.79, 20.797], [1.347, 8.222, 18.954], [1.197, 2.886, 20.785], [8.164, 2.831, 24.513], [5.352, 6.33, 24.446], [0.104, 2.828, 24.456], [2.592, 4.577, 22.696], [7.129, 4.296, 15.054], [0.651, 5.419, 15.143], [4.471, 0.187, 13.862], [6.735, 9.535, 16.944], [1.248, 9.904, 20.854], [6.106, 1.251, 18.645], [4.47, 8.592, 15.042], [5.295, 3.776, 12.309], [1.469, 4.638, 18.75], [8.382, 10.311, 17.219], [3.826, 7.307, 13.6], [1.205, 6.282, 20.753], [9.799, 5.014, 13.511], [0.999, 6.8, 16.908], [7.58, 6.187, 14.297], [4.705, 1.298, 17.244], [8.782, 1.114, 18.575], [9.154, 6.374, 20.694], [8.415, 2.938, 15.612], [5.552, 4.596, 16.667], [5.365, 1.329, 15.558], [9.383, 6.828, 15.587], [9.988, 3.717, 16.065], [2.708, 9.137, 12.94]]}, "run_times": ["melt and quench of 2 cells with the learned potential PET-MAD, 64 runs (168 atoms): 2,430 to 6,181 s each on 4 vCPUs (AMD EPYC, Intel Xeon).", "r²SCAN relaxation, 128 runs (168 atoms): 105 to 1,023 s each on 16 vCPUs (AMD EPYC, Intel Xeon).", "HSE06 single point, 4 runs (168 atoms): 433 to 1,474 s each on 16 vCPUs (AMD EPYC, Intel Xeon)."]}